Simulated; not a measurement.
{"formula": "BaF2", "space_group": "Fm-3m", "property": "point defect", "of": {"defect": "interstitial Cu"}, "method": {"name": "HSE06 supercell at one k-point, with the atoms held where r²SCAN left them after a search in PBEsol, and corrected for its size", "program": "VASP 6.6.1, with our DFT code for the band gap and the permittivities, and pydefect 0.10.1 for the correction", "known_error": "Twelve levels of V to Ni in five semiconductors, none an oxide or halide, lay 0.2 eV too near the valence band on average and up to 0.75."}, "notes": ["Charges from +3 to −1 were calculated, in a supercell of 48 atoms whose images lie 10.7 Å apart. There, at one mean-value k-point, away from Γ, VASP relaxed eleven defect structures with PBEsol, and then, with r²SCAN, the best at each charge that the defect held. A relaxation stops, often at its first step in the second functional, once it is predicted to gain under 4 meV more in the first or 8 meV in the second, and that gain is counted. One that runs out of steps may have up to 50 meV left. The size correction (after Kumagai and Oba) uses a static permittivity of 7.7.", "VASP then ran HSE06 on five of the defect's structures and on the perfect cell, with the atoms held. Those are the states that were stable in r²SCAN or might become so, with any other spin that lay lowest in PBEsol but that neither of the two could hold, and the hybrid hasn't tested any other charge. The valence-band top is the perfect cell's highest level, moved by r²SCAN's step from its k-point to the true top, and the gap of 8.8 eV is HSE06's by our DFT code.", "Where Cu has a partly filled d or f shell, its levels are less sure, since its structures and spins come from semilocal functionals, and a hybrid too can misplace such a shell.", "Each charge's spin was chosen at a k-point that splits degenerate levels, and in PBEsol unless another came close there, so a higher one may be the true one. Only its likeliest places were calculated, so a lower one may have been missed. Only the nearest neighbours are listed, so longer bonds may be left out.", "The remaining notes are on the crystal's structure and ground state.", "The gap of a halide in r²SCAN is typically 25 to 35% too narrow, by our tests."], "caution": "Some of these results are doubtful; see the notes after them.", "structure": {"cell": {"a": 6.194}, "sites": [["Ba", "4a", 0, 0, 0], ["F", "8c", 0.25, 0.25, 0.25]], "relaxed_in": "r²SCAN", "starting_structure": "a measured one from the Crystallography Open Database"}, "values": {"host_band_gap_eV": 8.77, "transition_levels": [{"charges": "+2/+1", "above_valence_band_eV": 3.07, "below_conduction_band_eV": 5.69}, {"charges": "+1/0", "above_valence_band_eV": 6.18, "below_conduction_band_eV": 2.59}, {"charges": "0/-1", "above_valence_band_eV": 6.66, "below_conduction_band_eV": 2.1}]}, "ground_state": {"method": "r²SCAN", "program": "our DFT code", "energy_above_hull_meV_per_atom": 0, "magnetic_order": "none"}, "notes_on_the_results": {"notes": ["As the Fermi level rises through the gap, the defect's charge goes from +2 to +1, then 0, then −1. (+2/+1) lies 3.07 eV above the valence-band top and 5.69 eV below the conduction-band bottom. (+1/0) lies 6.18 eV above the valence-band top and 2.59 eV below the conduction-band bottom. (0/−1) lies 6.66 eV above the valence-band top and 2.10 eV below the conduction-band bottom.", "Counting from the valence-band top, the study from r²SCAN's energies, in the same gap, has (+2/+1) at 3.04 eV; (+1/0) at 6.10 eV; (0/−1) at 6.53 eV.", "At a charge of +1, it has 4 F at 2.14 to 2.21 Å. At a charge of 0, with one unpaired electron and 59% of the atoms' spin on one Cu, it has 8 F at 2.62 to 2.83 Å and 5 Ba at 3.08 to 3.16 Å. At a charge of +2, with one unpaired electron and 76% of the atoms' spin on one Cu, it has 4 F at 1.89 Å. At a charge of −1, it has 8 F at 2.82 to 2.85 Å and 6 Ba at 3.06 Å.", "HSE06 often makes so wide a gap too narrow, by a few tenths of an eV or, in the widest, by over 2 eV, so levels may lie further from one edge or both than is given, and one just inside the true gap may be missed."]}, "run_times": {"this_property": ["Our DFT code, r²SCAN single point (3 atoms, 6×6×6 k-mesh): 4 s on 4 vCPUs (AMD EPYC).", "Our DFT code, HSE06 single point with band energies (3 atoms, 5×5×5 k-mesh, bands at 2 k-points): 8 s on 16 vCPUs (AMD EPYC).", "Our DFT code, r²SCAN single point with band energies (3 atoms, 7×7×7 k-mesh, bands at 4 k-points): 4 s on 4 vCPUs (AMD EPYC).", "Our DFT code, r²SCAN DFPT Γ-point phonons, permittivity and Born charges with their ground state (3 atoms, 6×6×6 k-mesh, further k-points of its own for the field's response): 9 s on 4 vCPUs (AMD EPYC).", "pydefect, finite-size charge corrections, 16 runs: 2 to 3 s each on 4 vCPUs, summing to 41 s.", "Its runs, timed or not, include those on the perfect crystal, and the semilocal search for the defect's structures."]}}